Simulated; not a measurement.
{"formula": "CrRh2Ir", "space_group": "Ama2", "property": "relaxed structure and formation energy", "method": {"name": "r²SCAN", "program": "dft", "known_error": "On magnetic metals in our tests, it missed measured formation enthalpies by 0.08 eV per atom and volumes by 2% on average. Its competing phases and elements may have used any of our builds. Put on one zero, their energies agreed within 0.13 meV per atom in nine of ten, but about one magnetic run in fifty ended in another state."}, "notes": ["A learned potential took the relaxation's first steps, and DFT finished it. No distortion of lower symmetry was looked for, except any that an order of spins or orbitals brings, so the crystal may be unstable against one.", "The values with spin–orbit coupling rest on a further run, with no atom moved and the spins started along c. All the others leave it out.", "The hull is built from a list of measured and predicted phases of these elements, in the same method. Most of those were relaxed by a learned potential and then loosely by DFT, which in a few left the potential's cell as it was.", "In our tests the cohesive energies of 22 transition metals missed by 0.4 eV per atom on average, and a compound carries its elements' errors in proportion.", "The states at the Fermi level are averaged over about 0.1 eV.", "A label such as Rh1 counts that element's sites, in the structure's order.", "The formation energy is relative to antiferromagnetic bcc Cr, fcc Rh and fcc Ir.", "Our list of phases has no other structure of this formula, so none was compared.", "r²SCAN puts the magnetic metals Cr, Fe and Co too low in energy beside many of their compounds, so one that has been made can seem unstable, most of all where that element is among its competing phases. In our tests, the formation energies of CoSb, Co₂P, Zr₂Co, HfCo₂, FeGe, FeSi and Cr₃Si lay about 0.1 to 0.2 eV per atom above measured ones, but those of Pt's alloys with Cr or Fe (CrPt₃, FePt, FePt₃ and Fe₃Pt) lay about as far below.", "r²SCAN can give a metal moments that are too large, or that the real one lacks, and can choose the wrong order."], "caution": "Some of these results are doubtful; see the notes after them.", "structure": {"cell": {"a": 4.299, "b": 9.343, "c": 5.406}, "sites": [["Cr", "4b", 0.25, 0.1663, 0], ["Rh", "4b", 0.25, 0.1684, 0.5002], ["Rh", "4b", 0.25, 0.4159, 0.2516], ["Ir", "4b", 0.25, 0.4157, 0.7475]], "relaxed_in": "r²SCAN", "before_relaxation": {"source": "a calculated one from the Open Quantum Materials Database", "space_group": "Ama2", "cell": {"a": 4.286, "b": 9.349, "c": 5.411}, "sites": [["Cr", "4b", 0.25, 0.1663, 0], ["Rh", "4b", 0.25, 0.1686, 0.5004], ["Rh", "4b", 0.25, 0.4155, 0.2528], ["Ir", "4b", 0.25, 0.4153, 0.747]]}}, "values": {"formation_energy_eV_per_atom": -0.161, "energy_above_hull_meV_per_atom": 25, "cohesive_energy_eV_per_atom": 5.53, "band_gap_eV": 0.0, "states_at_fermi_level_per_eV_per_atom": 0.92, "unenhanced_sommerfeld_coefficient_mJ_per_K2_per_mol_of_atoms": 2.18, "density_g_per_cm3": 13.77, "volume_Å3_per_atom": 13.57, "magnetic_order": "antiferromagnetic", "kind_of_order_is_decided_in_this_method": true, "net_moment_μB_per_formula_unit": 0.0, "formation_energy_with_spin_orbit_eV_per_atom": -0.164, "band_gap_with_spin_orbit_eV": 0.0, "states_at_fermi_level_with_spin_orbit_per_eV_per_atom": 0.94, "dimensions_of_bonding": 3, "is_polar": true, "nearest_neighbours_Å": {"Cr–Ir": 2.65, "Cr–Rh": 2.65}, "neighbours": {"Cr": "4 Ir (2 at 2.65 and 2 at 2.70 Å) and 8 Rh (4 at 2.65 and 4 at 2.70 Å) [anticuboctahedron]", "Rh1": "4 Cr (2 at 2.65 and 2 at 2.70 Å), 4 Rh (2 at 2.66, 1 at 2.67 and 1 at 2.72 Å) and 4 Ir (3 at 2.67 and 1 at 2.73 Å) [anticuboctahedron]", "Rh2": "4 Cr (2 at 2.65 and 2 at 2.70 Å), 6 Rh (4 at 2.66, 1 at 2.67 and 1 at 2.72 Å) and 2 Ir at 2.68 and 2.73 Å [anticuboctahedron]", "Ir": "4 Cr (2 at 2.65 and 2 at 2.70 Å), 6 Rh (3 at 2.67, 1 at 2.68 and 2 at 2.73 Å) and 2 Ir at 2.67 Å [anticuboctahedron]"}, "shortest_distances_of_other_pairs_Å": {"Cr–Cr": 3.78}, "lowest_mixture_of_other_formulas": [{"formula": "CrRh3", "space_group": "Pm-3m", "share_of_atoms": 0.667, "formation_energy_eV_per_atom": -0.155, "structure_is_from": "the Materials Project"}, {"formula": "CrIr3", "space_group": "Pm-3m", "share_of_atoms": 0.333, "formation_energy_eV_per_atom": -0.249, "structure_is_from": "the Materials Project"}], "energy_above_that_mixture_meV_per_atom": 25}, "notes_on_the_results": {"notes": ["In its magnetic order, a distortion shifts atoms by up to 0.02 Å, which is averaged out in the structure that is given."]}, "run_times": {"relaxation_and_ground_state": ["The learned potential PET-OMat, first guess at the structure, which DFT may not use (8 atoms): 8 s on 4 vCPUs (Intel Xeon).", "r²SCAN single point, 2 runs (8 atoms, spin-polarised): 36 s (96 k-points) and 86 s (420 k-points, light settings) on 4 vCPUs (AMD EPYC).", "r²SCAN relaxation, 6 runs (spin-polarised): from 20 s (8 atoms, 360 k-points, 6 steps) to 70 s (16 atoms, 405 k-points, 4 steps) on 16 vCPUs (AMD EPYC), summing to 5.0 min.", "r²SCAN single point, 5 runs (8 atoms, light settings): from 14 s (420 k-points) to 31 s (512 k-points, spin-polarised) on 4 vCPUs (AMD EPYC), summing to 2.1 min.", "r²SCAN single point, 11 runs (spin-polarised): from 13 s (8 atoms, 420 k-points, light settings) to 44 s (32 atoms, 128 k-points, light settings) on 16 vCPUs (AMD EPYC), summing to 4.4 min.", "r²SCAN single point with band energies (16 atoms, 405 k-points, bands at 264 k-points, spin-polarised): 1.7 min on 16 vCPUs (AMD EPYC).", "r²SCAN single point with density of states (16 atoms, 108 k-points, 864-point k-mesh for the density of states, spin-polarised): 45 s on 16 vCPUs (AMD EPYC).", "r²SCAN+SOC single point with density of states (16 atoms, 108 k-points, 864-point k-mesh for the density of states): 2.5 min on 16 vCPUs (AMD EPYC).", "Together these used 4.1 vCPU-hours."]}}